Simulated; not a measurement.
{"formula": "HfNb2Zn6", "space_group": "R-3m", "property": "electric field gradients and quadrupole couplings", "method": {"name": "r²SCAN", "program": "dft", "known_error": "In our tests on 74 crystals, 83 quadrupole couplings of various elements lay typically 10% from the measured ones, and within 25% four times in five, though small ones can be far off."}, "notes": ["The gradients are for atoms at rest. Vzz is the tensor's principal value of largest size. A coupling is the size of eQVzz/h, for the isotope's tabulated quadrupole moment Q (Stone, IAEA, INDC(NDS)-0833, 2021).", "Spin–orbit coupling is left out, which can move the gradients at and beside Hf. In our tests it moved some heavy elements' by next to nothing, and Bi's in Bi₂Se₃ by over half."], "caution": "Some of these results are doubtful; see the notes after them.", "structure": {"cell": {"a": 7.34, "c": 9.041}, "sites": [["Hf", "3a", 0, 0, 0], ["Nb", "6c", 0, 0, 0.3388], ["Zn", "18g", 0.333, 0, 0.5]], "relaxed_in": "r²SCAN", "starting_structure": "a calculated one from the Alexandria database"}, "values": {"sites": {"Hf": {"Vzz_1e21_V_per_m2": -40.8, "asymmetry": 0.0, "isotope": "177Hf", "quadrupole_coupling_size_MHz": 3327, "highest_NQR_line_MHz": 713}, "Nb": {"Vzz_1e21_V_per_m2": -18.8, "asymmetry": 0.0, "Vzz_axis": "along c (along its bonds to Hf and Nb)", "isotope": "93Nb", "quadrupole_coupling_size_MHz": 146, "highest_NQR_line_MHz": 24.3}, "Zn": {"Vzz_1e21_V_per_m2": 4.1, "asymmetry": 0.14, "isotope": "67Zn", "quadrupole_coupling_size_MHz": 12.1, "highest_NQR_line_MHz": 3.61}}}, "ground_state": {"method": "r²SCAN", "program": "dft", "energy_above_hull_meV_per_atom": 96, "magnetic_order": "none"}, "notes_on_the_results": {"notes": ["By Löwdin's projections, Nb's d orbitals hold 4.88 electrons, and dxy + dx²−y² − (dxz + dyz)/2 − dz² is −0.29, with z along the axis of Vzz. These counts move charge from anions to cations, so they compare only between sites with like neighbours, and to about 0.03 electron. A positive imbalance makes Vzz more positive, but uneven p orbitals, which aren't counted, often outweigh it.", "At Hf and Zn, a coarser mesh of k-points may change the gradient by up to a quarter, or by 0.04 × 10²¹ V/m² where it is small."]}, "run_times": {"this_property": ["r²SCAN single point with electric field gradients, 2 runs (9 atoms): 9 s (1,372 k-points) and 18 s (2,916 k-points) on 16 vCPUs (AMD EPYC).", "r²SCAN single point (9 atoms, 686 k-points): 51 s on 4 vCPUs (Intel Xeon).", "Together these used 11 vCPU-minutes."]}}